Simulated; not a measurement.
{"fragment": "CH4", "formula": "CH4", "face": "NiAl(100)", "about": "Part of a network of reactions for the thermal atomic layer deposition of NiAl on itself. The slab was cut from the crystal at rev-vdW-DF2's lattice (a = 2.881 Å), and is 8.6 Å thick, with its lowest 57% of atoms held and Al outermost. In rev-vdW-DF2 its surface energy is 26% above that of the lowest face that was tried, (110), at chemical potentials midway between those of the film's equilibria with its two neighbouring solids. In rev-vdW-DF2's tests of this slab with Cl, CO and an adatom, a finer k-mesh than the energies' moved an energy of adsorption by up to 0.02 eV (1.4%), a wider cell (where the site was the same) by 0.007 eV (0.4%), and more held layers by 0.03 eV (1.9%), where the percentages are of those energies' mean size.", "method": "Plane-wave PAW DFT. rev-vdW-DF2 made the structures and vibrations, from starts that learned potentials proposed, and r²SCAN+rVV10, optB88-vdW and RPBE are single points on those structures. optB88-vdW is close kin to rev-vdW-DF2, so their agreement shows little, and RPBE has no dispersion, so it binds large fragments too weakly. A star marks what is adsorbed. Each fragment is alone in its cell on a clean face, where a film that grows is crowded and rough. Energies are electronic, with no zero-point energy unless they say so. The slab is Al48Ni36, with its lowest 48 atoms held, in a cell of 1.00 nm² by 27.5 Å, with a dipole correction. Its k-mesh is 2×2 shifted for structures and 3×3 shifted for energies, which are extrapolated from a Gaussian smearing of 0.2 eV. Each energy had a search for lower electronic states. rev-vdW-DF2's also tested for a magnet, and the other methods have spin only where it found one. Free molecules and solids were relaxed in rev-vdW-DF2 too, in cells and meshes of their own, and each method has one cutoff for them and the slab. Atoms count as bonded within 1.22 times the sum of their covalent radii plus 0.1 Å, and hollows of different stacking aren't told apart. Wavenumbers are with the slab held still, so by the reduced mass the stretch of a bond to one of its atoms is too low, by up to about half where that atom is much the lighter.", "search": "The learned potential PET-MAD relaxed 32 starts, which were made by docking it at random sites. It then tried 16 changes to the lowest. Another learned potential relaxed 96 more starts. DFT relaxed 5 of the proposed structures.", "known_errors": ["Against 9 binding energies of H, O and small molecules on Ru, Rh and Ir, derived from measurements, the mean absolute error was 0.33 eV (29% of the mean size) in rev-vdW-DF2, 0.49 (43%) in r²SCAN+rVV10, 0.33 (29%) in optB88-vdW and 0.29 (25%) in RPBE. In rev-vdW-DF2, all of them were too strong. RPBE's error is mostly that of NH₃ and two alkanes, which it binds too weakly or not at all. In rev-vdW-DF2, 7 differences between them of over 0.2 eV (0.61 on average) were 25% off, and 100% had the right sign. So rev-vdW-DF2 missed our pass mark (0.2 eV and 25%, with differences under 50% off and 85% right in sign). Trends between faces are barely tested. No measured case had a halogen, a precursor or a large ligand, or was on Mo or a compound.", "A random 75 early fragments were searched again, about three times as hard and from another seed. In rev-vdW-DF2 that found a state over 0.1 eV lower (3% of a mean formation energy) in 6 of them, by at most 0.8 eV. The larger ones among them had had about 50 to 65 starts on PET-MAD, where later ones have 112."], "adsorption_energy_eV": {"reaction": "CH4(g) → CH4*", "rev-vdW-DF2": -0.1, "r²SCAN+rVV10": -0.11, "optB88-vdW": -0.13, "RPBE": 0.04, "range": "0.17 eV, of values near zero (0.03 eV without RPBE)", "signs": "differ, but only by RPBE's"}, "desorption": {"about": "Whole, by detailed balance with an ideal gas, assuming that every collision sticks with no barrier, on 15 sites a nm². It may react sooner. The adsorbate's atoms vibrate harmonically on a rigid slab, with imaginary modes and those under 50 cm⁻¹ raised to that, which understates the entropy of what is loosely bound.", "°C": [200, 300, 400], "rev-vdW-DF2_zero_point_change_on_adsorbing_eV": 0.02, "free_energy_of_adsorption_at_10_Pa_eV": {"rev-vdW-DF2": [0.68, 0.83, 0.97], "r²SCAN+rVV10": [0.68, 0.83, 0.97], "optB88-vdW": [0.65, 0.8, 0.94]}, "log10_rate_constant_per_s": {"rev-vdW-DF2": [11.6, 11.5, 11.5], "r²SCAN+rVV10": [11.5, 11.5, 11.5], "optB88-vdW": [11.2, 11.3, 11.3], "range": [0.4, 0.2, 0.2]}, "unbound_at_this_structure_or_too_weakly_bound_for_a_rate_in": ["RPBE"]}, "in_rev-vdW-DF2": {"bonded": "no bond to the slab", "bonds_to_the_slab_Å": "none, and the nearest contact is 3.44 Å", "own_bonds_Å": {"C1–H2": 1.1, "C1–H3": 1.1, "C1–H4": 1.1, "C1–H5": 1.1}, "bader_charge_e": -0.04, "bader_charges_e": {"C1": -0.01, "H2": -0.01, "H3": -0.01, "H4": -0.01, "H5": 0.0}, "work_function_eV": {"clean": 4.22, "with_it": 4.17}, "largest_move_of_a_slab_atom_Å": 0.02, "wavenumbers_cm-1": "25i 15 34 59 82 93 1282 1288 1289 1502 1504 2938 3041 3047 3054", "structure_Å": "C1 0.00 0.00 3.82; H2 1.03 -0.11 3.44; H3 -0.40 0.97 3.50; H4 -0.62 -0.81 3.41; H5 0.00 -0.06 4.91"}, "run_times": ["a search for a fragment's poses with the learned potential PET-MAD (89 atoms): 102 s on 16 vCPUs (AMD EPYC).", "relaxations with a learned potential, and not DFT (89 atoms): 11 s on one shared H100.", "rev-vdW-DF2 relaxation of a slab, 6 runs (84 to 89 atoms): 53 to 308 s each on 16 vCPUs (AMD EPYC, Intel Xeon).", "rev-vdW-DF2 single point on a slab, with a search for lower electronic states, 3 runs (84 to 89 atoms): 37 to 838 s each on 16 vCPUs (AMD EPYC, Intel Xeon).", "r²SCAN+rVV10 single point on a slab, with a search for lower electronic states, 2 runs (84 to 89 atoms): 130 to 175 s each on 16 vCPUs (AMD EPYC).", "optB88-vdW single point on a slab, with a search for lower electronic states, 2 runs (84 to 89 atoms): 73 to 108 s each on 16 vCPUs (Intel Xeon).", "RPBE single point on a slab, with a search for lower electronic states, 2 runs (84 to 89 atoms): 44 to 46 s each on 16 vCPUs (AMD EPYC, Intel Xeon).", "rev-vdW-DF2 force constants of an adsorbate by finite differences in the DFT code (89 atoms): 464 s on 16 vCPUs (AMD EPYC)."]}